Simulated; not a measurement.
{"formula": "KLiMn2F6", "space_group": "R3", "property": "magnetic ground state among collinear orders", "method": {"name": "r²SCAN+U (U = 1.7 eV on Mn)", "program": "dft", "known_error": "On oxides and halides with a U in our tests, it told rightly whether a magnet has a net moment or is an antiferromagnet in 158 of 184, missed measured ordered moments by 0.3 μB on average, and gave an order to 10 of 11 that really have none. Its competing phases and elements may have used any of our builds. Put on one zero, their energies agreed within 0.13 meV per atom in nine of ten, but about one magnetic run in fifty ended in another state."}, "notes": ["The moments are spins alone, and a site's is that within a sphere whose radius is about 0.4 of its atom's shortest bond.", "A label such as Mn1 counts that element's sites, in the structure's order.", "In our tests on five chlorides and bromides, the gap in r²SCAN with a U was up to 1.5 eV too narrow. We have tested no fluoride, whose gap may be several eV too narrow."], "caution": "Some of these results are doubtful; see the notes after them.", "values": {"magnetic_order": "ferrimagnetic", "kind_of_order_is_decided_in_this_method": true, "net_moment_μB_per_formula_unit": 0.0, "site_moments_μB": {"Mn1": 4.24, "Mn2": -4.22}, "list_of_orders": [{"order": "the ground state's order (spins opposed in all of the Mn1–Mn2 pairs at 3.94 Å and all at 4.17 Å)", "energy_meV_per_magnetic_atom": -22}, {"order": "spins opposed in 2/3 of the Mn1–Mn2 pairs at 3.94 Å and 2/3 at 4.17 Å", "energy_meV_per_magnetic_atom": -15.2}, {"order": "spins opposed in none of the Mn1–Mn2 pairs at 3.94 Å and all at 4.17 Å", "energy_meV_per_magnetic_atom": -14.8}, {"order": "spins opposed in 1/3 of the Mn1–Mn2 pairs at 3.94 Å and 2/3 at 4.17 Å", "energy_meV_per_magnetic_atom": -12.6}, {"order": "parallel spins", "energy_meV_per_magnetic_atom": 0}]}, "structure": {"cell": {"a": 5.591, "c": 14.706}, "sites": [["K", "3a", 0, 0, 0], ["Li", "3a", 0, 0, 0.4512], ["Mn", "3a", 0, 0, 0.2527], ["Mn", "3a", 0, 0, 0.7656], ["F", "9b", 0.0232, 0.5646, 0.0219], ["F", "9b", 0.0246, 0.3338, 0.8453]], "relaxed_in": "r²SCAN+U (U = 1.7 eV on Mn)", "starting_structure": "a calculated one from the Alexandria database"}, "ground_state": {"method": "r²SCAN+U", "program": "dft", "energy_above_hull_meV_per_atom": 60}, "notes_on_the_results": {"notes": ["By their coarse meshes of k-points, the list's energies can be several meV off.", "Its opposed Mn moments are equal, as in an antiferromagnet, and it counts as ferrimagnetic only because no symmetry relates their sites. Spins are opposed in all of the Mn1–Mn2 pairs at 3.94 Å and in all at 4.17 Å. The pairs that F bridges at over 140° are Mn–F–Mn at 4.17 Å (160°), all opposed.", "This is the lowest state found from eight collinear starts. The list's distances and energies, per Mn, are from rougher runs with fewer k-points, on the structure relaxed from parallel spins. With the full k-points, and relaxed only where that promised a gain, this state lies 22 meV per Mn below parallel spins. Relaxing this order promised next to no gain, so its structure is the one to which the parallel start relaxed. The list leaves out further states, from −10.4 up."]}}